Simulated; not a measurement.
{"formula": "W2RhB2", "space_group": "P4/mbm", "property": "optical response and colour of a metal", "method": {"name": "r²SCAN", "program": "dft", "known_error": "In our tests on 21 metals, its reflectance near 633 nm missed the measured one by 4 percentage points in the median, but by 19 to 28 in copper, TiN and AuAl₂, and in an earlier test by 38 in VN."}, "notes": ["The spectrum is that of independent particles, without local fields or spin–orbit coupling. The free electrons' damping isn't calculated, but taken as 0.1 eV. The transitions between bands are smeared by 0.1 eV, and their lifetimes, which would smooth peaks and dips, are left out.", "A reflectance is a flat surface's at normal incidence, and the colour is that of its mirror reflection in daylight. They and ε are means over polarisations. The film is free-standing and has that mean ε, and the sunlight is AM1.5G. The sphere is far smaller than the wavelength, and a value for a range is a mean over photon energy.", "The lowest plasmon is taken as the first energy at which ε₁ rises through zero with an ε₂ under 2, or under 5 if that zero is sharp."], "caution": "The crystal's structure or ground state is in some doubt; see the notes after the results.", "structure": {"cell": {"a": 5.536, "c": 3.635}, "sites": [["W", "4g", 0.1697, 0.6697, 0], ["Rh", "2b", 0, 0, 0.5], ["B", "4h", 0.385, 0.885, 0.5]], "relaxed_in": "r²SCAN", "starting_structure": "a calculated one from the Alexandria database"}, "values": {"unscreened_plasma_energy_of_free_electrons_eV": 3.6, "least_unscreened_plasma_energy_over_polarisations_eV": 3.31, "polarisation_of_plasmon_and_onset": "across c", "lowest_plasmon_eV": null, "interband_onset_eV": null, "reflectance_percent": {"450 nm": 52, "550 nm": 52, "633 nm": 50, "650 nm": 51}, "permittivity_at_633_nm": {"ε1": 11, "ε2": 23}, "interband_ε2": {"0.5 eV": 52, "0.75 eV": 56, "1 eV": 43, "1.25 eV": 32, "1.5 eV": 25, "2 eV": 23, "3 eV": 22, "5 eV": 12}, "colour_CIELAB": {"L*": 77, "a*": -2, "b*": 0, "C*": 2}, "sunlight_absorbed_by_an_opaque_piece_percent": 44, "daylight_through_a_10_nm_film_percent": 17, "width_of_hyperbolic_range_eV": 0.0, "absorption_of_a_small_sphere_in_water_um2_per_um3": {"400 to 700 nm": 8.8, "700 to 1350 nm": 4.3}, "mean_interband_ε2_from_800_to_2500_nm": 42}, "ground_state": {"method": "r²SCAN", "program": "dft", "energy_above_hull_meV_per_atom": 83, "magnetic_order": "none"}, "notes_on_the_results": {"notes": ["The free electrons' plasma energy is 3.60 eV (3.7 across c and 3.3 along c). The plasmon is given for light polarised across c, where the crystal conducts best. That polarisation's ε₁ first rises through zero at 0.38 eV, but with an ε₂ of 60 that is too damped to count as a plasmon. That polarisation has no plasmon up to 24 eV.", "Up to 8 eV, the mean ε₂ of the transitions between bands has a local peak of 56 at 0.7 eV. For light polarised across c, the ε₂ of the transitions between bands is already over 1 at 0.3 eV, the lowest energy that is looked at, so no onset is given.", "At 633 nm, by axis, ε is 13 + 28i across c and 7.3 + 14i along c. Depending on the polarisation, it reflects 55% across c and 42% along c, a contrast of 12 points by the unrounded values.", "The absorption of a small sphere of it in water has no strong, clear peak between 0.5 and 5 eV, but rises to 42 μm² per μm³ by 5 eV. The sphere's plasmon needs ε₁ near −3.5 and a small ε₂.", "From 6.33 eV to 8 eV, the highest that is looked at, ε₁ is negative for one polarisation and positive for another, and that is the widest of several such stretches. But to count as hyperbolic it has to be larger in size than ε₂ in both, and no such range is 0.05 eV wide. Within that stretch it comes nearest at 7.92 eV, where ε is −2.3 + 6.7i across c and 1.2 + 7.8i along c.", "The remaining notes are on the crystal's structure and ground state.", "Another structure of this formula, one built by analogy with a form of W₂CoB₂, in space group Immm, lies 73 meV per atom below the crystal."]}, "run_times": {"this_property": ["r²SCAN single point with independent-particle optics (10 atoms, 512 k-points, 120 bands, k·p interpolation between the k-points): 2.9 min on 4 vCPUs (Intel Xeon)."]}}